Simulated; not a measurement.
{"material": "amorphous Hf₆₅Si₃₅ oxynitride with 50% N", "nominal_atomic_percent": {"Hf": 25.0, "N": 30.77, "O": 30.77, "Si": 13.46}, "how_its_cells_were_made": "The learned potential PET-MAD-S 1.6 cooled 6 melts of about 104 atoms (starting temperature 4300 to 4500 K) at 96 to 98 K/ps, with its pressure corrected to DFT's, to 45% of their starting temperature, and then to 300 K in a few ps. VASP, in r²SCAN+rVV10 without spin, then relaxed each glass's atoms and volume at 0 K. Springs kept the hot anions from pairing. So fast a quench leaves more disorder than a real glass has, and the composition may really crystallise or unmix.", "cell": "Number 1 of 6. One cell's values scatter about the glass's.", "atoms_in_the_cell": {"Hf": 26, "N": 32, "O": 32, "Si": 14}, "structure": {"method": "A learned potential's quench, last relaxed in r²SCAN+rVV10 by our DFT code.", "cubic_cell_side_angstrom": 10.865, "positions_angstrom": {"Hf": [[4.43, 3.58, 4.81], [8.17, 1.44, 8.15], [2.1, 8.01, 3.26], [5.9, 10.8, 9.79], [7.31, 9.4, 6.75], [1.94, 10.2, 0.77], [0.25, 1.11, 6.94], [0.11, 1.48, 10.36], [4.7, 0.83, 6.53], [9.44, 6.68, 5.3], [9.87, 8.23, 2.25], [0.41, 6.99, 10.63], [4.24, 10.24, 3.65], [2.61, 3.19, 7.25], [7.42, 4.22, 9.75], [6.49, 5.91, 6.72], [4.35, 8.09, 0.63], [9.54, 9.8, 9.85], [10.05, 4.73, 7.51], [4.45, 2.24, 1.32], [9.87, 3.04, 4.26], [5.62, 5.32, 1.48], [1.98, 1.37, 4.16], [7.11, 7.45, 9.69], [2.6, 10.02, 8.41], [4.42, 4.99, 9.44]], "N": [[6.06, 4.72, 8.37], [10.69, 10.7, 0.56], [2.43, 1.19, 1.99], [4.51, 2.85, 6.69], [10.09, 0.72, 8.66], [6.93, 1.86, 9.73], [7.88, 9.15, 2.69], [0.04, 8.47, 9.07], [8.42, 5.42, 6.41], [7.74, 10.18, 8.7], [5.11, 3.84, 0.13], [1.55, 5.88, 3.12], [6.82, 7.69, 5.01], [2.39, 3.77, 5.16], [0.98, 8.24, 1.33], [2.2, 10.07, 4.29], [8.68, 6.65, 3.23], [5.4, 6.46, 10.55], [8.69, 8.38, 0.24], [5.23, 9.83, 5.53], [3.41, 9.27, 2.0], [2.36, 0.99, 7.08], [2.09, 5.71, 0.16], [6.8, 0.94, 6.64], [10.67, 4.83, 5.16], [0.93, 3.17, 0.38], [0.15, 0.74, 4.87], [0.0, 8.51, 4.07], [3.03, 3.77, 2.08], [6.63, 7.72, 7.82], [6.07, 9.11, 0.18], [7.91, 1.95, 4.03]], "O": [[1.88, 0.39, 9.84], [4.0, 1.32, 4.58], [2.65, 3.62, 9.29], [0.5, 3.1, 7.33], [7.02, 2.34, 1.44], [3.83, 6.38, 1.92], [4.51, 0.8, 0.03], [5.51, 5.11, 5.12], [8.42, 5.93, 9.45], [5.57, 3.27, 3.03], [2.53, 8.18, 7.55], [3.09, 5.48, 7.72], [4.54, 7.14, 6.38], [6.15, 7.14, 2.33], [4.56, 10.55, 8.28], [0.04, 6.7, 6.98], [10.08, 6.18, 1.17], [4.11, 8.08, 4.04], [9.26, 4.04, 2.72], [9.19, 2.02, 6.2], [8.78, 3.44, 8.47], [9.23, 2.38, 0.12], [7.83, 0.05, 0.56], [0.31, 5.12, 9.31], [0.52, 9.6, 6.61], [0.67, 2.72, 3.13], [2.14, 6.53, 5.45], [3.1, 9.0, 10.2], [7.61, 5.09, 1.06], [9.17, 8.31, 6.73], [5.59, 0.75, 2.7], [8.54, 10.38, 5.38]], "Si": [[7.26, 7.7, 3.36], [2.52, 5.39, 1.82], [1.45, 5.16, 4.68], [2.99, 6.83, 6.82], [0.58, 9.91, 4.89], [6.65, 1.99, 2.98], [5.17, 8.15, 5.25], [8.02, 1.03, 5.42], [8.91, 5.42, 2.02], [7.52, 9.34, 1.07], [7.85, 1.64, 0.27], [1.68, 2.75, 1.81], [10.66, 8.25, 7.42], [1.47, 4.35, 10.19]]}}, "density": {"method": "The volume that VASP's r²SCAN+rVV10 gave after the learned potential's quench.", "known_error": "It was 4% from the measured density (root mean square) in 45 oxide glasses and dense films.", "g_per_cm3": 7.76}, "thermal_conductivity": {"method": "Calculated by the harmonic theory of Allen and Feldman, in r²SCAN+rVV10 without spin, by our plane-wave PAW DFT code. That relaxed the cell's atoms again at its volume, to 0.003 eV/Å, and found its force constants by perturbation theory, at 500 eV and Γ. They were interpolated to 4×4×4 wavevectors, with the long-ranged forces of the Born charges. A mode's diffusivity sums its couplings to the others by the heat flux, and we gave that sum's delta function a Gaussian's standard deviation of 1.3 meV, which is four spacings of the lower half of the modes. The modes have Bose–Einstein statistics, and the structure is frozen at every temperature. Anharmonicity, the long free paths of sound waves, any electrons' heat and a film's interfaces are left out.", "known_error": "It usually reads low, and it failed its check on films. For about 55 bulk oxide glasses at room temperature, it gave a median 0.8 of the measured value, and 0.65 to 1.1 for eight in ten. About a quarter of those were measured as diffusivities, which we multiplied by our own heat capacities. For 19 oxide and nitride films the median was 0.8 too, but that range was 0.5 to 1.6, and it predicted the changes between one laboratory's films no better than assuming none. In–Zn and In–Ga–Zn oxides read 0.45 to 0.75, and no oxide of Hf or Zr could be checked. Other temperatures are nearly unchecked, and the cold values can be much lower still, as Si₃N₄'s was at 100 K.", "at_300_k_w_per_m_k": 0.654, "along_x_y_and_z_at_300_k_w_per_m_k": [0.644, 0.653, 0.663], "by_temperature_w_per_m_k": {"100 K": 0.317, "150 K": 0.434, "200 K": 0.527, "250 K": 0.599, "300 K": 0.654, "400 K": 0.726, "500 K": 0.77, "600 K": 0.797}}, "dielectric_response": {"method": "Perturbation theory in r²SCAN+rVV10 by our DFT code, on a shifted 2×2×2 mesh, with the ions' part from the harmonic modes at Γ. One soft mode can dominate that part in a cell.", "known_error": "These weren't themselves checked against measurements. In 356 oxide cells both constants were a median 2% above those of a method in VASP, whose static constant erred by about 25% against measured oxides. That one was 1.6 to 1.8 times too high for five of nine films with much La or Zr, and only 0.4 to 0.6 of the four highest measured constants, those of Nb₂O₅, SrTa₂O₆, LaLuO₃ and a bismuth borate.", "electronic_dielectric_constant": 5.05, "static_dielectric_constant": 18.2, "mean_born_charges_e": {"Hf": 4.7, "N": -2.93, "O": -2.4, "Si": 3.45}}, "run_times": ["r²SCAN+rVV10 relaxation, perturbation theory with a field and Allen–Feldman sums in our DFT code (104 atoms): 883 s on 16 vCPUs (AMD EPYC)."]}